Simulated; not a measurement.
{"formula": "LaZn", "space_group": "Pm-3m", "property": "phonon spectrum", "method": {"name": "harmonic phonons by finite displacements in r²SCAN", "program": "Our DFT code for the forces and phonopy 4.13 for the interpolation, with our own scripts for the force constants and sums", "known_error": "In our tests of r²SCAN, 11 of 136 crystals with a measured structure had an imaginary mode, and in 7 crystals whose lowest mode was at 20i to 73i cm⁻¹, VASP's lay within 9 cm⁻¹ of it."}, "notes": ["The force constants are from frozen waves at 6 distinct wavevectors, on a superlattice that is at least 13 Å across. The softest waves were calculated again with more k-points.", "The electrons are smeared by 0.15 eV, which weakens any anomaly that comes from the Fermi surface.", "The zone's boundary is listed only where a wave doubles the cell.", "In a metal an imaginary mode can depend on the functional: in our test on a compound without moments, one of about 70i cm⁻¹ in r²SCAN was a real 75 in PBEsol.", "The k-points can move a metal's low modes far: in our tests a denser mesh raised one by half in one metal, and made a large imaginary one real in another.", "The dispersion's lines are in the reciprocal axes of the conventional cell, and run from Γ up to the wave that doubles the primitive cell. A point with * is interpolated, which is least sure for the lowest branches, and can make a real mode imaginary.", "A negative frequency is an imaginary one."], "caution": "Some of these results are doubtful; see the notes after them.", "structure": {"cell": {"a": 3.753}, "sites": [["La", "1a", 0, 0, 0], ["Zn", "1b", 0.5, 0.5, 0.5]], "relaxed_in": "r²SCAN", "starting_structure": "a measured one from the Crystallography Open Database"}, "values": {"has_imaginary_modes": true, "most_imaginary_frequency_cm-1": -15, "most_imaginary_at": "M", "highest_frequency_cm-1": 124, "optical_frequencies_at_gamma_cm-1": [117, 117, 117], "frequencies_at_zone_boundary_cm-1": {"M": [-15, -15, 54, 104, 124, 124], "X": [77, 77, 84, 99, 104, 104], "R": [93, 93, 93, 115, 115, 115]}, "dispersion_cm-1": {"(ζ, 0, 0)": {"ζ = 0": [0, 0, 0, 117, 117, 117], "ζ = 1/8*": [25, 25, 33, 115, 116, 116], "ζ = 1/4*": [49, 49, 59, 110, 113, 113], "ζ = 3/8*": [68, 68, 76, 104, 108, 108], "ζ = 1/2": [77, 77, 84, 99, 104, 104]}, "(ζ, ζ, 0)": {"ζ = 0": [0, 0, 0, 117, 117, 117], "ζ = 1/8*": [23, 34, 52, 113, 114, 115], "ζ = 1/4": [34, 53, 89, 99, 110, 113], "ζ = 3/8*": [22, 54, 56, 105, 117, 119], "ζ = 1/2": [-15, -15, 54, 104, 124, 124]}, "(ζ, ζ, ζ)": {"ζ = 0": [0, 0, 0, 117, 117, 117], "ζ = 1/8*": [34, 34, 62, 111, 114, 114], "ζ = 1/4*": [61, 61, 74, 106, 110, 110], "ζ = 3/8*": [67, 82, 82, 113, 113, 118], "ζ = 1/2": [93, 93, 93, 115, 115, 115]}}, "density_of_states": {"bin_width_cm-1": 10, "percent_of_modes": [0, 1, 2, 5, 8, 8, 9, 8, 7, 3, 21, 23, 4], "percent_imaginary": 0.1}, "mean_frequency_cm-1": null, "zero_point_energy_meV_per_atom": null, "vibrational_entropy_J_per_K_mol_atoms": null, "isochoric_heat_capacity_J_per_K_mol_atoms": null}, "ground_state": {"method": "r²SCAN", "program": "our DFT code", "energy_above_hull_meV_per_atom": 0, "magnetic_order": "none"}, "notes_on_the_results": {"notes": ["There are imaginary modes at 1 of the 6 wavevectors that were calculated. The lowest calculated mode is 15i cm⁻¹ at M. It has 57% of its kinetic energy on Zn and 43% on La. Zn moves furthest. So the crystal, as calculated, would probably distort at 0 K, unless zero-point motion prevents it. Heat can make such a structure stable, which harmonic phonons can't show.", "The sums over the modes don't count as values, since they need every mode to be real. With every imaginary mode taken as a real one of the same size, the sums over the zone give a mean frequency of 85 cm⁻¹, a zero-point energy of 15.9 meV per atom, and at 298 K an entropy of 49.2 and a heat capacity of 24.6 J/(K·mol of atoms)."]}, "run_times": {"this_property": ["Our DFT code, r²SCAN single point, 2 runs (2 atoms): 10 s (6,912 k-points) and 17 s (16,000 k-points) on 4 vCPUs (AMD EPYC).", "Our DFT code, r²SCAN single point, 8 runs: from 27 s (4 atoms, 3,456 k-points) to 83 s (8 atoms, 1,728 k-points) on 16 vCPUs (AMD EPYC), summing to 7.1 min.", "phonopy, phonon spectrum and thermal properties from given force constants (2 atoms): 2 s on 4 vCPUs (AMD EPYC).", "phonopy, phonon density of states from given force constants (2 atoms): 2 s on 4 vCPUs (AMD EPYC).", "phonopy, phonon dispersion from given force constants (2 atoms): 2 s on 4 vCPUs (AMD EPYC).", "Together these used 1.9 vCPU-hours."]}}